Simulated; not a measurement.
{"formula": "Sm2Fe12P7", "space_group": "P-6", "property": "pair of antisites", "of": {"defect": "Fe and Sm on each other's sites", "charge": 0}, "method": {"name": "r²SCAN supercell, relaxed in a fixed cell", "program": "our DFT code", "known_error": "It wasn't checked against measurement; in our tests larger cells changed it by up to 0.52 eV, and may change it by more where the two atoms aren't neighbours or leave their sites."}, "notes": ["An element's sites are numbered in the order in which the structure lists them.", "The remaining notes are on the crystal's structure and ground state.", "Sm is calculated as trivalent, with its 4f electrons held in the core, so their moment and levels are left out. Its PAW file is pslibrary's, regenerated with an added f projector that was set by agreement with VASP.", "r²SCAN puts the magnetic metals Cr, Fe and Co too low in energy beside many of their compounds, so one that has been made can seem unstable, most of all where that element is among its competing phases.", "r²SCAN can give a metal moments that are too large, or that the real one lacks, and can choose the wrong order."], "caution": "The crystal's structure or ground state is in some doubt; see the notes after the results.", "values": {"energy_to_exchange_two_nearby_atoms_eV": null}, "structure": {"cell": {"a": 9.334, "c": 3.6}, "sites": [["Sm", "1a", 0, 0, 0], ["Sm", "1d", "1/3", "2/3", 0.5], ["Fe", "3j", 0.0945, 0.3789, 0], ["Fe", "3j", 0.3967, 0.2211, 0], ["Fe", "3k", 0.0618, 0.7704, 0.5], ["Fe", "3k", 0.5439, 0.1147, 0.5], ["P", "1e", "2/3", "1/3", 0], ["P", "3j", 0.0712, 0.6183, 0], ["P", "3k", 0.2671, 0.0597, 0.5]], "relaxed_in": "r²SCAN", "starting_structure": "a calculated one from the Materials Project"}, "ground_state": {"method": "r²SCAN", "program": "our DFT code", "energy_above_hull_meV_per_atom": 51, "magnetic_order_without_4f_moments": "antiferromagnetic", "kind_of_order_is_decided_in_this_method": false}, "notes_on_the_results": {"notes": ["Its energy isn't settled. It changes the moments of atoms over 5.0 Å away by up to 1.0 μB, so the supercell has left the crystal's magnetic state. A pair that lies 1.89 eV above the cheapest fails a check. It changes the moments of atoms over 5.1 Å away by up to 1.7 μB, so the supercell has left the crystal's magnetic state. In a supercell of 126 atoms that repeats every 9.3 Å, the calculation gave 3.15 eV for the exchange of Fe4–Sm1 (4.98 Å). The cell's net moment changed by 3.91 μB. A lone swap's energy in this crystal may be very different, so nothing here counts as a value. A learned potential (PET-OMat) gave DFT its first guess. Fe3–Sm2 (3.14 Å) and another Fe3–Sm2 (3.14 Å) don't count, since on relaxing one of the two atoms goes back to its own site. But the exchange of Fe3–Sm2 (3.14 Å) then leaves another defect, with an atom of Fe 1.7 Å from the nearest Fe site. That takes only about 1.7 eV, on the relaxation's k-points and with no further check, so the crystal may disorder more easily than its swap suggests.", "The remaining notes are on the crystal's structure and ground state.", "The magnetic order is undecided, since the lowest states are too close to rank with confidence.", "A non-collinear magnetic order, of which none was calculated, is likely to be lower.", "In its magnetic order, a distortion strains the crystal by up to 0.3% and shifts atoms by up to 0.07 Å, which is averaged out in the structure that is given."]}, "run_times": {"this_property": ["Choice of a supercell, 2 runs: 2 s each on 16 vCPUs.", "The learned potential PET-OMat, relaxations of a supercell with an antisite pair, 2 runs (126 atoms): 4.1 min (4 defect positions) and 6.9 min (30 defect positions) on 16 vCPUs (AMD EPYC).", "Our DFT code, r²SCAN relaxation in a fixed cell, 29 runs (126 atoms, 12 k-points, spin-polarised): from 6.5 min (6 steps) to 50 min (28 steps) on 16 vCPUs, summing to 9.2 h.", "Our DFT code, r²SCAN single point, 26 runs (spin-polarised): from 35 s (42 atoms, 36 k-points) to 9.9 min (126 atoms, 12 k-points) on 16 vCPUs, summing to 2.7 h.", "Our DFT code, r²SCAN single point, 9 runs (126 atoms, 90 k-points, spin-polarised): 16 to 51 min each on 32 vCPUs, summing to 4.8 h.", "Our DFT code, r²SCAN relaxation in a fixed cell, with its SCF unconverged, 2 runs (126 atoms, 12 k-points, spin-polarised): 4.0 to 13 h each on 16 vCPUs.", "Our DFT code, r²SCAN relaxation in a fixed cell, out of memory (126 atoms, 12 k-points, spin-polarised): 12 s on 32 vCPUs (AMD EPYC).", "Together these used 624 vCPU-hours.", "Its runs, timed or not, include those on the perfect crystal."]}}